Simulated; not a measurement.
{"formula": "BaTiO3", "space_group": "P4mm", "property": "core-level binding energy in X-ray photoemission", "of": {"line": "Ti 2p3/2"}, "method": {"name": "HSE06 without the valence electrons' spin–orbit coupling, with a core electron taken out of one atom in a supercell of 80 atoms, and the valence electrons relaxed (ΔSCF)", "program": "dft", "known_error": "In our tests without moments, this calculation in HSE06 missed 25 measured lines of B to Ti by 0.45 eV on average, mostly on the low side."}, "notes": ["The hole leaves the supercell charged. The DFT code adds 0.38 eV for its periodic images, with the electrons' permittivity of 5.0 to 5.7 that it gives in r²SCAN.", "Counted from the valence band's top, an energy tells as much of that top as of the atom's charge, and a spectrum that is counted from the Fermi level would lie higher.", "The energies are the calculation's own, with no measured line to set their scale. In the supercell, the DFT code's search for a lower state of the electrons was off. Satellites, vibrations and surfaces are left out.", "The remaining notes are on the crystal's structure and ground state.", "The gap in r²SCAN is typically 20 to 30% too narrow, by our tests."], "values": {"binding_energy_from_the_valence_band_top_eV": 455.55, "counted_from": "the valence band's top"}, "structure": {"cell": {"a": 3.972, "c": 4.113}, "sites": [["Ba", "1a", 0, 0, 0], ["Ti", "1b", 0.5, 0.5, 0.4819], ["O", "1b", 0.5, 0.5, 0.0391], ["O", "2c", 0.5, 0, 0.5222]], "relaxed_in": "r²SCAN", "starting_structure": "a measured one from the Crystallography Open Database"}, "ground_state": {"method": "r²SCAN", "program": "dft", "energy_above_hull_meV_per_atom": 0, "magnetic_order": "none"}, "notes_on_the_results": {"notes": ["The same calculation in plain r²SCAN gives 458.31 eV. Part of that difference is the core's own, and alike in all of the element's crystals."]}, "run_times": {"this_property": ["HSE06 single point (5 atoms, 144 k-points): 6 s on 16 vCPUs (Intel Xeon).", "r²SCAN DFPT permittivity and Born charges with their ground state (5 atoms, 250 k-points, 250-point k-mesh for the density and further k-points of its own for the field's response): 17 s on 4 vCPUs (Intel Xeon).", "pydefect, image-charge correction: 3 s on 4 vCPUs (AMD EPYC).", "HSE06 ΔSCF core-level binding energy from a ground state and a spin-polarised core-hole run (80 atoms, 9 k-points): 11 min on 32 vCPUs (AMD EPYC).", "r²SCAN single point (5 atoms, 144 k-points): 9 s on 4 vCPUs (Intel Xeon).", "r²SCAN ΔSCF core-level binding energy from a ground state and a spin-polarised core-hole run (80 atoms, 9 k-points): 1.7 min on 16 vCPUs (AMD EPYC).", "Together these used 6.4 vCPU-hours."]}}